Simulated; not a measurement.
{"formula": "Na3Tb2SbTe6", "space_group": "C2/m", "property": "relaxed structure and formation energy", "method": {"name": "r²SCAN+rVV10", "program": "our DFT code"}, "notes": ["A learned potential took the relaxation's first steps, and DFT finished it. No distortion of lower symmetry was looked for, except any that an order of spins or orbitals brings, so the crystal may be unstable against one.", "The values with spin–orbit coupling rest on a further run, with no atom moved. All the others leave it out. In our tests on six compounds, our DFT code and VASP differed by 0.01 eV per atom on average in the coupling's effect on the formation energy.", "The hull is built from a list of measured and predicted phases of these elements, in the same method. Most of those were relaxed by a learned potential and then loosely by DFT, which in a few left the potential's cell as it was.", "A label such as Na1 counts that element's sites, in the structure's order.", "The formation energy is relative to bcc Na, hcp Tb (taken without spin, though weak 5d moments would lower that metal by about 20 meV per atom in r²SCAN with 4f frozen), rhombohedral Sb and trigonal Te.", "Our list of phases has no other structure of this formula, so none was compared.", "Tb is calculated as trivalent, with its 4f electrons held in the core, so their moment and levels are left out. Its PAW file is pslibrary's, regenerated with an added f projector that was set by agreement with VASP.", "Holding 4f in the core leaves false steps in formation energy from one lanthanide to the next. The energy above the hull mostly cancels these steps. A frozen 4f shell overstates the lanthanides' contraction. In our r²SCAN tests against measured cells, insulators' volumes were typically 2% too large with Pr or Nd and 1 to 2% too small with Dy to Tm, against 0.5% too large with Y, La or Lu.", "The gap in r²SCAN+rVV10 is typically 20 to 30% too narrow, by our tests.", "With spin–orbit coupling a gap in r²SCAN+rVV10 is usually too narrow, so it needn't be nearer the real one than the gap without.", "Its values with spin–orbit coupling are our DFT code's without it, plus the changes that VASP finds in r²SCAN, since our DFT code can't add it with our PAW files that hold 4f electrons in the core."], "values": {"formation_energy_eV_per_atom": -1.222, "energy_above_hull_meV_per_atom": 5, "band_gap_eV": 1.96, "gap_is_direct": false, "least_direct_gap_eV": 2.08, "density_g_per_cm3": 5.65, "volume_Å3_per_atom": 31.22, "magnetic_order_without_4f_moments": "none", "formation_energy_with_spin_orbit_eV_per_atom": -1.208, "band_gap_with_spin_orbit_eV": 1.86, "least_direct_gap_with_spin_orbit_eV": 1.92, "dimensions_of_bonding": 3, "is_polar": false, "nearest_neighbours_Å": {"Sb–Te": 3.06, "Tb–Te": 3.09, "Na–Te": 3.19}, "neighbours": {"Na1": "6 Te (4 at 3.21 and 2 at 3.24 Å) [NaTe₆ octahedron, angles 86 to 94°]", "Na2": "6 Te (2 at 3.19, 2 at 3.21 and 2 at 3.26 Å) [NaTe₆ octahedron, angles 86 to 94°]", "Tb": "6 Te at 3.09 Å [TbTe₆ octahedron]", "Sb": "6 Te (2 at 3.06 and 4 at 3.07 Å) [SbTe₆ octahedron]", "Te1": "1 Sb at 3.06 Å, 2 Tb at 3.09 Å and 3 Na (2 at 3.19 and 1 at 3.24 Å)", "Te2": "1 Sb at 3.07 Å, 2 Tb at 3.09 Å and 3 Na (2 at 3.21 and 1 at 3.26 Å)"}, "lowest_mixture_of_other_formulas": [{"formula": "NaTbTe2", "space_group": "R-3m", "share_of_atoms": 0.667, "formation_energy_eV_per_atom": -1.575, "structure_is_by_analogy": true}, {"formula": "NaSbTe2", "space_group": "R-3m", "share_of_atoms": 0.333, "formation_energy_eV_per_atom": -0.532, "structure_is_from": "the Materials Project"}], "energy_above_that_mixture_meV_per_atom": 5}, "structure": {"cell": {"a": 7.641, "b": 13.233, "c": 7.834, "beta": 108.94}, "sites": [["Na", "2a", 0, 0, 0], ["Na", "4g", 0, 0.336, 0], ["Tb", "4h", 0, 0.167, 0.5], ["Sb", "2d", 0, 0.5, 0.5], ["Te", "4i", 0.2467, 0, 0.7334], ["Te", "8j", 0.2437, 0.3347, 0.7352]], "relaxed_in": "r²SCAN+rVV10", "before_relaxation": {"source": "a calculated one from the Alexandria database", "space_group": "C2/m", "cell": {"a": 7.715, "b": 13.361, "c": 7.974, "beta": 108.81}, "sites": [["Na", "2a", 0, 0, 0], ["Na", "4g", 0, 0.3368, 0], ["Tb", "4h", 0, 0.167, 0.5], ["Sb", "2d", 0, 0.5, 0.5], ["Te", "4i", 0.2455, 0, 0.7297], ["Te", "8j", 0.2427, 0.3346, 0.7316]]}}, "notes_on_the_results": {"notes": ["Through its 6 Te, each Na shares edges with 6 Na, 4 Tb and 2 Sb, and corners with 4 Tb and 2 Sb. Through its 6 Te, Tb shares edges with 6 Na, 3 Tb and 3 Sb, and corners with 6 Na. Through its 6 Te, Sb shares edges with 6 Na and 6 Tb, and corners with 6 Na.", "No moments survive from a start with parallel spins.", "The band gap is indirect, from a point near k = (0.2, 0.23, 0.14) to the zone-boundary point k = (0, 1, 0). The least direct gap lies at a point near k = (0.25, 0, 0.33). Here k is in the reciprocal axes of the conventional cell.", "In VASP's r²SCAN, the gap with spin–orbit coupling is 1.89 eV, against 2.00 eV without it. Its band edges weren't searched for again with spin–orbit coupling, so its gap with that may be too wide."], "on_the_method": {"known_error": "On compounds with a large volume per atom in our tests, it missed measured formation enthalpies by 0.06 eV per atom and volumes by 1.7% on average. Its competing phases and elements may have used any of our builds. Put on one zero, their energies agreed within 0.13 meV per atom in nine of ten, but about one magnetic run in fifty ended in another state."}}, "run_times": {"relaxation_and_ground_state": ["The learned potential PET-OMat, first guess at the structure, which DFT may not use (12 atoms): 10 s on 4 vCPUs (AMD EPYC).", "Our DFT code, r²SCAN+rVV10 single point (12 atoms, 3×3×3 k-mesh, spin-polarised): 46 s on 4 vCPUs (Intel Xeon).", "Our DFT code, r²SCAN+rVV10 single point (12 atoms, 96 k-points): 7 s on 16 vCPUs (Intel Xeon).", "Our DFT code, r²SCAN+rVV10 relaxation (12 atoms, 3×3×3 k-mesh, 5 steps): 8 s on 16 vCPUs (Intel Xeon).", "Our DFT code, r²SCAN+rVV10 single point with band energies, 2 runs (12 atoms, 3×3×3 k-mesh): 13 s (bands at 73 k-points) and 21 s (bands at 69 k-points) on 16 vCPUs (Intel Xeon).", "Our DFT code, r²SCAN+rVV10 single point with band energies, 2 runs (12 atoms, 3×3×3 k-mesh, bands at 15 k-points): 22 to 23 s each on 4 vCPUs (Intel Xeon)."]}}